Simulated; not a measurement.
{"formula": "Hf4CoPt", "space_group": "I422", "property": "electric field gradients and quadrupole couplings", "method": {"name": "r²SCAN", "program": "dft", "known_error": "These runs use the DFT code's usual PAW data, as the ground state did."}, "notes": ["The gradients are for atoms at rest. Vzz is the tensor's principal value of largest size. A coupling is the size of eQVzz/h, for the isotope's tabulated quadrupole moment Q (Stone, IAEA, INDC(NDS)-0833, 2021).", "Spin–orbit coupling is left out, which can move the gradients at and beside Hf and Pt. In our tests it moved some heavy elements' by next to nothing, and Bi's in Bi₂Se₃ by over half.", "We haven't compared a gradient at Pt with measurement, so the known error doesn't cover it.", "The remaining notes are on the crystal's structure and ground state.", "r²SCAN puts the magnetic metals Cr, Fe and Co too low in energy beside many of their compounds, so one that has been made can seem unstable, most of all where that element is among its competing phases.", "r²SCAN can give a metal moments that are too large, or that the real one lacks, and can choose the wrong order."], "caution": "Some of these results are doubtful; see the notes after them.", "values": {"sites": {"Hf": {"Vzz_1e21_V_per_m2": 19.0, "asymmetry": 0.81, "isotope": "177Hf", "quadrupole_coupling_size_MHz": 1546, "highest_NQR_line_MHz": 308}, "Co": {"Vzz_1e21_V_per_m2": -3.37, "asymmetry": 0.1, "isotope": "59Co", "quadrupole_coupling_size_MHz": 34.2, "highest_NQR_line_MHz": 7.32}, "Pt": {"Vzz_1e21_V_per_m2": -10.6, "asymmetry": 0.04, "Vzz_axis": "along c (towards a neighbouring Co)"}}}, "structure": {"cell": {"a": 6.442, "c": 5.484}, "sites": [["Hf", "8j", 0.168, 0.668, 0.25], ["Co", "2a", 0, 0, 0], ["Pt", "2b", 0, 0, 0.5]], "relaxed_in": "r²SCAN", "starting_structure": "a calculated one, made by putting other elements into a structure from the Materials Project or the Crystallography Open Database and relaxing it with the learned potential PET-OMat"}, "ground_state": {"method": "r²SCAN", "program": "dft", "energy_above_hull_meV_per_atom": 70, "magnetic_order": "antiferromagnetic"}, "notes_on_the_results": {"notes": ["By Löwdin's projections in the DFT code, Pt's d orbitals hold 8.80 electrons, and dxy + dx²−y² − (dxz + dyz)/2 − dz² is +0.03, with z along the axis of Vzz. These counts move charge from anions to cations, so they compare only between sites with like neighbours, and to about 0.03 electron. A positive imbalance makes Vzz more positive, but uneven p orbitals, which aren't counted, often outweigh it.", "The gradient at Pt is what is left of large parts that cancel.", "At Hf and Co, a coarser mesh of k-points may change the gradient by up to a quarter, or by 0.04 × 10²¹ V/m² where it is small.", "The gradients are those of the magnetic state, whose order, uneven filling of the orbitals or slight distortion can give a site a gradient or an asymmetry that the structure's symmetry forbids. Where it makes a site's atoms differ, the largest is given. Vzz runs from +18.2 to +19.0 at Hf. An NQR line leaves out the hyperfine field of that order, which would split it.", "Where the asymmetry is near 1, Vzz's sign and axis say little."]}, "run_times": {"this_property": ["r²SCAN single point with electric field gradients (24 atoms, 432 k-points, spin-polarised): 4.9 min on 16 vCPUs (Intel Xeon).", "r²SCAN single point with electric field gradients on a coarser k-mesh as a check (24 atoms, 192 k-points, spin-polarised): 3.2 min on 16 vCPUs (Intel Xeon).", "r²SCAN single point (24 atoms, 192 k-points, spin-polarised): 3.2 min on 16 vCPUs (AMD EPYC).", "Together these used 3.0 vCPU-hours."]}}